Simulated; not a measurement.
{"film": "amorphous In–Ga–Zn oxide (In:Ga:Zn = 1:1:2)", "defect": "one added H", "method": "Plane-wave PAW DFT in VASP 6.6.1, with the potentials In_d, Ga_d_GW, Zn, O and H, at 450 eV, in a periodic amorphous cell of about 72 metal atoms, made self-consistent at the one k-point (¼, ¼, ¼). Each run begins with a rough one in PBEsol, which in a charged cell gives a BRMIX warning, as it starts from neutral atoms. Every run is a single point at a structure that r²SCAN relaxed in our DFT code, in a cell that a learned potential had quenched. A defect's structure is a minimum from a search about one site. It needn't be the lowest there, nor its charge the stable one. The cell has one defect for about 100 O, and a uniform background cancels any charge. Its O are matched to the perfect film's by the least movement, which also names any vacant site, and a distance from the defect is from the nearest of that site and its H. r²SCAN and LAK are meta-GGAs, and HSE06 is a screened hybrid. A quadrupole coupling, as NMR sees it, is C_Q = eQV_zz/h, where V_zz is the largest principal value in size of the electric field gradient at the nucleus, with the atoms at rest and no spin. η is that tensor's asymmetry, from 0 to 1, and near 1 the sign of C_Q means little. Q is 2.85783 for ²H, −25.58 for ¹⁷O, 772 for ¹¹⁵In, 107 for ⁷¹Ga and 122 for ⁶⁷Zn, in mb (Pyykkö, Mol. Phys. 116, 1328, 2018), the last good to 8%. The cores are frozen, so their polarisation is left out. The atoms described are any H, any hydroxyl's O, the nearest metal to any H on metal and, where electrons are trapped, the nearby metal or pair of metals whose spheres gain most s electrons in r²SCAN. Beside an H, those must also match the metals that hold the electrons in our DFT code. If that leaves no O or no metal, the most changed one is added, which is that within 4 Å whose 1s level the defect moves most, up or down. In, Ga and Zn count as bonded to O within 2.65, 2.35 and 2.5 Å, and to H within 2.45, 2.2 and 2.25, and H to O within 1.3.", "film's_making": "The film is modelled by 8 cubic, periodic and stoichiometric cells of 162 atoms, with no surface and no hydrogen of their own. A learned potential cooled each from a melt, at 30 K/ps from 1,900 to 700 K, at no pressure. Most compositions were cooled more slowly, but those like this one then tend to crystallise. r²SCAN relaxed the cells to zero pressure, though a cube keeps a shear stress of about 1 GPa, and aged them: it put a vacancy (neutral, and +2) or a proton at each O, or a hydride beside each metal atom, relaxed, undid that and relaxed again, and kept any form that was over 0.04 eV lower with no O–O or metal–metal bond. A wider search can still find lower ones. A sputtered or ALD film isn't made so, and its structure may differ.", "known_errors": "Against PySCF's r²SCAN with all electrons in 11 small molecules, the gradients at In, Ga and Zn were on average 10 to 12% too small with the usual potentials, and 2 to 4% with semicore ones, which free the next s and p shells. With either they were about 4% too small at O, and 3% too large at H. In four cells of amorphous InGaZnO₄, semicore potentials raised In's by 10%, Ga's by 9% and Zn's by 4%. No value here is corrected for that. In five defects' cells with the usual potentials, a cutoff of 600 eV or four k-points moved an element's in r²SCAN by under 1% on average. No larger cell was tried, and no second code has repeated a film.", "lab_check": "Against seven measured couplings of Zn, Ga and O in crystalline oxides and hydroxides, r²SCAN's median miss was 20%, which misses our bar of 15%, LAK's 20% and HSE06's 18%. r²SCAN's were 20 to 26% too small at three Ga, 43% at the one Zn, and up to 17% too large at three O. With semicore potentials, which we tried afterwards, its median miss was 18%. We found none at In or H, or in a film.", "series": "Quadrupole couplings: added H atoms in amorphous In–Ga–Zn oxide (In:Ga:Zn = 1:1:2)", "cell": {"name": "cell 3, site 109", "atoms_with_no_defect": "In18 Ga18 Zn36 O90", "side_Å": 12.61, "film's_density_g/cm³": 5.67}, "charge": "−1", "hydrogen_is": "H on metal", "atoms_within_4_Å_of_the_defect_or_described_below,_by_their_numbers_in_this_cell,_xyz_in_Å": "H 162: 0.00 0.00 0.00; Ga 27: 0.53 1.45 -0.22; Zn 42: -1.43 -0.95 0.87; O 154: 0.05 -0.43 2.19; Zn 69: -1.10 0.28 -2.03; O 136: 0.42 -0.85 -2.14; O 105: -0.93 2.12 -1.19; O 118: -2.54 -0.10 -0.58; O 79: 1.23 2.17 1.30; O 121: 2.08 1.44 -1.28; O 148: -1.09 -2.73 0.11; In 7: 1.76 -1.59 1.76; Zn 36: -2.56 1.87 -0.02; Ga 22: 2.03 0.02 -2.49; O 109: 2.04 -2.54 -0.13; In 16: 0.46 -2.87 -1.65; In 17: 0.28 1.46 3.11; O 158: 3.34 -0.28 0.92; O 140: -2.40 1.88 1.87; O 107: -2.73 -1.42 2.39; Zn 40: -0.97 -1.45 3.58; In 12: 3.56 1.77 0.34", "about_this_form": ["This form came from a search for H on metal, which usually isn't the lowest at this charge: in r²SCAN a hydroxyl beside a metal–metal bond is often lower.", "The film doesn't go back once this defect is undone, so its changes include a lasting rearrangement."], "nuclei": [{"nucleus": "²H of atom 162", "is": "an H on metal", "neighbours_(and_how_many_O_each_metal_has)": "Ga at 1.56 Å (3 O), Zn at 1.93 Å (4 O); nearest O at 2.23 and 2.34 Å", "C_Q_MHz": {"r²SCAN": 0.084, "LAK": 0.088, "HSE06": 0.087}, "η": {"r²SCAN": 0.06, "LAK": 0.06, "HSE06": 0.07}}, {"nucleus": "¹⁷O of atom 154", "is": "the most changed O within 4 Å", "neighbours_(and_how_many_O_each_metal_has)": "Zn at 2.00 Å (5 O), Zn at 2.05 Å (4 O), In at 2.10 Å (5 O), In at 2.12 Å (5 O); H at 2.23 Å", "from_the_defect_Å": 2.23, "in_the_perfect_film": "Ga at 1.92 Å (4 O), Zn at 2.00 Å (4 O), In at 2.19 Å (5 O), In at 2.38 Å (5 O)", "moved_from_there_Å": 1.04, "in_the_perfect_film_in_r²SCAN": {"C_Q_MHz": 2.15, "η": 0.83}, "C_Q_MHz": {"r²SCAN": 3.18, "LAK": 3.03, "HSE06": 3.33}, "η": {"r²SCAN": 0.32, "LAK": 0.38, "HSE06": 0.25}}, {"nucleus": "⁷¹Ga of atom 27", "is": "the nearest metal to an H on metal", "neighbours": "O at 1.81, 1.88 and 1.88 Å; H at 1.56 Å; nearest metal Zn at 2.71 Å", "from_the_defect_Å": 1.56, "in_the_perfect_film": "O at 1.85, 1.87, 1.88 and 1.92 Å; nearest metal Zn at 2.82 Å", "moved_from_there_Å": 0.25, "in_the_perfect_film_in_r²SCAN": {"C_Q_MHz": 17.4, "η": 0.52}, "C_Q_MHz": {"r²SCAN": -17.3, "LAK": -17.2, "HSE06": -17.9}, "η": {"r²SCAN": 0.72, "LAK": 0.73, "HSE06": 0.72}}], "other_atoms_within_4_Å": {"columns": "the atom (and its neighbours), its distance from the defect in Å, C_Q in MHz in the perfect film in r²SCAN, the same here in r²SCAN, LAK and HSE06, and η here in r²SCAN", "rows": ["Zn 42 (4 O and 1 H, was 4 O) 1.93 -5.7 -7.3 -7.5 -7.5 0.64", "Zn 69 (4 O) 2.33 27.6 27.6 28.1 28.1 0.19", "O 136 (InGaZn) 2.34 3.90 6.31 6.01 6.45 0.11", "O 105 (GaZn3) 2.60 -2.72 -1.45 -1.42 -1.55 0.75", "O 118 (GaZn3) 2.61 -4.19 -4.32 -4.17 -4.43 0.20", "O 79 (In2GaZn) 2.81 1.27 -2.10 -2.05 -2.17 0.71", "O 121 (InGa2Zn) 2.84 3.28 3.35 3.20 3.48 0.56", "O 148 (In2Zn2) 2.94 -2.29 -1.87 -1.83 -2.00 0.03", "In 7 (5 O) 2.95 180 -128 -126 -137 0.77", "Zn 36 (4 O) 3.17 22.7 21.5 22.0 21.9 0.81", "Ga 22 (4 O) 3.21 16.4 -13.0 -13.1 -13.8 0.82", "O 109 (In2Zn2) 3.26 2.30 2.38 2.21 2.58 0.89", "In 16 (6 O) 3.34 -189 -250 -249 -264 0.51", "In 17 (5 O) 3.45 189 201 200 210 0.61", "O 158 (In3Zn) 3.48 -1.46 -1.47 -1.30 -1.60 0.83", "O 140 (InZn2) 3.58 3.96 3.58 3.29 3.76 0.71", "O 107 (In2Zn2) 3.90 2.86 2.98 2.81 3.16 0.17", "Zn 40 (5 O, was 4 O) 3.99 -12.8 -26.0 -26.6 -26.9 0.53", "In 12 (6 O) 3.99 214 223 221 235 0.90"]}, "run_times": ["r²SCAN ground state, with core levels and field gradients, in VASP, 2 runs (162 to 163 atoms): 491 to 627 s each on 16 vCPUs (Intel Xeon).", "LAK ground state, with core levels and field gradients, in VASP (163 atoms): 658 s on 16 vCPUs (Intel Xeon).", "HSE06 ground state, with core levels and field gradients, in VASP (163 atoms): 2,689 s on 16 vCPUs (Intel Xeon)."]}